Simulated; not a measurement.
{"formula": "PdCuAg4", "space_group": "C2/m", "property": "optical response and colour of a metal", "method": {"name": "r²SCAN", "program": "dft", "known_error": "In our tests on 21 metals, its reflectance near 633 nm missed the measured one by 4 percentage points in the median, but by 19 to 28 in copper, TiN and AuAl₂, and in an earlier test by 38 in VN."}, "notes": ["The spectrum is that of independent particles, without local fields or spin–orbit coupling. The free electrons' damping isn't calculated, but taken as 0.1 eV. The transitions between bands are smeared by 0.1 eV, and their lifetimes, which would smooth peaks and dips, are left out.", "A reflectance is a flat surface's at normal incidence, and the colour is that of its mirror reflection in daylight. They and ε are means over polarisations. The film is free-standing and has that mean ε, and the sunlight is AM1.5G. The sphere is far smaller than the wavelength, and a value for a range is a mean over photon energy.", "r²SCAN puts the filled d bands of Ag too high, so any transitions from them begin too low, in a true metal by some tenths of an eV.", "The lowest plasmon is taken as the first energy at which ε₁ rises through zero with an ε₂ under 2, or under 5 if that zero is sharp."], "structure": {"cell": {"a": 4.889, "b": 8.503, "c": 4.886, "beta": 109.82}, "sites": [["Pd", "2a", 0, 0, 0], ["Cu", "2d", 0, 0.5, 0.5], ["Ag", "4g", 0, 0.3368, 0], ["Ag", "4h", 0, 0.1654, 0.5]], "relaxed_in": "r²SCAN", "starting_structure": "a calculated one from the Alexandria database"}, "values": {"unscreened_plasma_energy_of_free_electrons_eV": 7.8, "least_unscreened_plasma_energy_over_polarisations_eV": 7.67, "polarisation_of_plasmon_and_onset": "none, as they are those of the mean ε", "lowest_plasmon_eV": null, "interband_onset_eV": null, "reflectance_percent": {"450 nm": 52, "550 nm": 62, "633 nm": 67, "650 nm": 68}, "permittivity_at_633_nm": {"ε1": -9.0, "ε2": 8.9}, "interband_ε2": {"0.5 eV": 16, "0.75 eV": 5.2, "1 eV": 2.9, "1.25 eV": 2.6, "1.5 eV": 4.9, "2 eV": 8.2, "3 eV": 7.0, "5 eV": 4.0}, "plasmonic_quality_−ε1/ε2_at_633_nm": 1.0, "colour_CIELAB": {"L*": 83, "a*": 1, "b*": 8, "C*": 9}, "sunlight_absorbed_by_an_opaque_piece_percent": 24, "daylight_through_a_10_nm_film_percent": 41, "width_of_hyperbolic_range_eV": 0.0, "absorption_of_a_small_sphere_in_water_um2_per_um3": {"400 to 700 nm": 30, "700 to 1350 nm": 3.4}, "mean_interband_ε2_from_800_to_2500_nm": 4.8}, "ground_state": {"method": "r²SCAN", "program": "dft", "energy_above_hull_meV_per_atom": 64, "magnetic_order": "none"}, "notes_on_the_results": {"notes": ["The free electrons' plasma energy is 7.80 eV (7.9 nearly perpendicular to the bc plane, 7.8 along b and 7.7 at 7° from c). The mean ε₁ first rises through zero at 6.70 eV, but with an ε₂ of 2.8 that is too damped to count as a plasmon. With such a loss a zero counts only if its width is under a fifth of its energy, and this one's width is more than that energy. The mean ε has no plasmon up to 24 eV.", "Up to 8 eV, the mean ε₂ of the transitions between bands has a local peak of 8.3 at 2.1 eV. It is already over 1 at 0.3 eV, the lowest energy that is looked at, so no onset is given.", "At 633 nm, depending on the polarisation, the reflectance runs from 65 to 69%, a contrast of 4 points.", "The absorption of a small sphere of it in water has no strong, clear peak between 0.5 and 5 eV, but rises to 101 μm² per μm³ by 5 eV. The sphere's plasmon needs ε₁ near −3.5 and a small ε₂.", "From 6.62 eV to 7.01 eV, ε₁ is negative for one polarisation and positive for another. But to count as hyperbolic it has to be larger in size than ε₂ in both, and no such range is 0.05 eV wide. Within that stretch it comes nearest at 6.73 eV, where ε is −0.03 + 2.8i at 43° from c and 0.03 + 2.8i along b."]}, "run_times": {"this_property": ["r²SCAN single point with independent-particle optics (6 atoms, 600 k-points, 94 bands, k·p interpolation between the k-points): 93 s on 4 vCPUs (AMD EPYC)."]}}